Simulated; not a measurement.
{"material": "Ag(111) on IrSi(011) (MnP structure)", "family": "metal films on silicides and a germanide", "design": {"metal": "Ag(111)", "substrate": "IrSi(011)"}, "interface": "Ag(111) on IrSi(011) (MnP structure)", "metal_structure": "fcc", "model": "A clean film on a clean face, at 0 K. It is strained to a common cell with at least six of its atoms to a layer, and never to a smaller one or a multiple of that, even where the two lattices match, so it usually meets the face at many different sites. The work of adhesion is the work to part them, or twice the metal's surface energy if that is less. The contact angle follows from it by the Young–Dupré equation.", "method": "r²SCAN+rVV10 with PAW at 450 eV, in the DFT code. The learned potential PET-MAD searched for the face's reconstruction and the film's placing, and DFT relaxed the lowest that it found, with the ceramic's lower half held and the film's outer layers rigid. There is no dipole correction. Each material's crystal and surface energy, and an insulator's band edges, were calculated once beforehand, and aren't among this design's timed runs.", "check_against_measurements": {"summary": "No measurement of wetting was found for these crystals, so the values are unchecked. On insulating oxides and halides, the same method's changes were 0.73 J/m² off, against 0.84 for predicting none.", "properties": {}}, "work_of_adhesion_J_per_m2": 2.29, "work_to_part_J_per_m2": 2.29, "work_to_part_before_sides_relax_J_per_m2": 2.45, "work_to_part_by_PET_MAD_J_per_m2": 1.73, "given_back_as_sides_relax_J_per_m2": {"film": 0.09, "ceramic": 0.07}, "contact_angle_degrees": 32, "metal_surface_energy_J_per_m2": 1.24, "ceramic_surface_energy_mean_of_both_faces_J_per_m2": 2.0, "first_layer_above_highest_ceramic_atom_angstrom": 1.95, "first_layer_to_nearest_ceramic_atom": {"Ag–Si": {"least_angstrom": 2.43, "mean_angstrom": 2.69, "film_atoms": 16, "film_atoms_near_the_least": 12, "near_means_within_angstrom": 0.35}, "Ag–Ir": {"least_angstrom": 2.83, "mean_angstrom": 3.0, "film_atoms": 16, "film_atoms_near_the_least": 14, "near_means_within_angstrom": 0.35}}, "in_the_top_angstrom_of_a_cell_of_the_bare_face": "2 Si and 4 Ir", "area_angstrom2": 117.1, "film_principal_strains": [0.0596, -0.0395], "angle_as_laid_between_film_shortest_in_plane_bond_and_face_shortest_repeat_degrees": 0.0, "k_mesh": [5, 1, 1], "crystals": ["IrSi is indexed in Pnma, with a = 5.536 Å, b = 3.232 Å, c = 6.268 Å, as DFT relaxed it. It started from the Crystallography Open Database's entry 1527672, which PET-MAD relaxed first."], "structure_relaxed_by_PET_MAD": {"cell_angstrom": [[5.536, 0.0, 0.0], [0.0, 21.156, 0.0], [0.0, 0.0, 27.233]], "elements": ["Si", "Si", "Si", "Si", "Si", "Si", "Ir", "Ir", "Ir", "Ir", "Ir", "Ir", "Ir", "Ir", "Ir", "Ir", "Ir", "Ir", "Si", "Si", "Si", "Si", "Si", "Si", "Si", "Si", "Si", "Si", "Si", "Si", "Ir", "Ir", "Ir", "Ir", "Ir", "Ir", "Ir", "Ir", "Ir", "Ir", "Ir", "Ir", "Si", "Si", "Si", "Si", "Si", "Si", "Si", "Si", "Si", "Si", "Si", "Si", "Ir", "Ir", "Ir", "Ir", "Ir", "Ir", "Ir", "Ir", "Ir", "Ir", "Ir", "Ir", "Si", "Si", "Si", "Si", "Si", "Si", "Ag", "Ag", "Ag", "Ag", "Ag", "Ag", "Ag", "Ag", "Ag", "Ag", "Ag", "Ag", "Ag", "Ag", "Ag", "Ag", "Ag", "Ag", "Ag", "Ag", "Ag", "Ag", "Ag", "Ag", "Ag", "Ag", "Ag", "Ag", "Ag", "Ag", "Ag", "Ag", "Ag", "Ag", "Ag", "Ag", "Ag", "Ag", "Ag", "Ag", "Ag", "Ag", "Ag", "Ag", "Ag", "Ag", "Ag", "Ag", "Ag", "Ag", "Ag", "Ag", "Ag", "Ag", "Ag", "Ag", "Ag", "Ag", "Ag", "Ag", "Ag", "Ag", "Ag", "Ag"], "positions_angstrom": [[4.542, 5.687, 5.501], [4.542, 12.739, 5.501], [4.542, 19.79, 5.501], [3.764, 2.162, 5.5], [3.764, 9.214, 5.5], [3.764, 16.265, 5.5], [0.044, 0.661, 6.12], [0.044, 7.713, 6.12], [0.044, 14.764, 6.12], [2.728, 4.188, 6.122], [2.728, 11.24, 6.122], [2.728, 18.292, 6.122], [5.46, 3.663, 6.328], [5.46, 10.715, 6.328], [5.46, 17.767, 6.328], [2.848, 0.137, 6.325], [2.848, 7.189, 6.325], [2.848, 14.241, 6.325], [1.053, 5.709, 6.996], [1.053, 12.761, 6.996], [1.053, 19.812, 6.996], [1.719, 2.183, 6.997], [1.719, 9.235, 6.997], [1.719, 16.287, 6.997], [4.516, 0.158, 8.15], [4.516, 7.21, 8.15], [4.516, 14.262, 8.15], [3.79, 3.684, 8.152], [3.79, 10.736, 8.152], [3.79, 17.788, 8.152], [0.01, 2.192, 8.902], [0.01, 9.244, 8.902], [0.01, 16.296, 8.902], [2.758, 5.718, 8.902], [2.758, 12.77, 8.902], [2.758, 19.822, 8.902], [5.535, 5.245, 9.124], [5.528, 12.278, 9.126], [5.534, 19.335, 9.143], [2.778, 1.7, 9.126], [2.771, 8.756, 9.142], [2.771, 15.822, 9.125], [1.047, 0.195, 9.945], [1.041, 7.244, 9.977], [1.037, 14.313, 9.896], [1.734, 3.735, 9.898], [1.724, 10.772, 9.945], [1.729, 17.822, 9.976], [3.827, 5.231, 11.028], [3.775, 12.234, 11.035], [3.791, 19.317, 11.057], [4.532, 1.655, 11.036], [4.516, 8.738, 11.058], [4.481, 15.808, 11.027], [0.06, 3.725, 11.728], [0.042, 10.788, 11.824], [0.014, 17.823, 11.837], [2.727, 0.211, 11.823], [2.756, 7.246, 11.834], [2.711, 14.304, 11.727], [5.532, 6.712, 12.056], [5.476, 13.73, 11.882], [5.503, 20.813, 11.991], [2.834, 3.153, 11.886], [2.804, 10.235, 11.991], [2.776, 17.292, 12.055], [1.009, 1.74, 12.663], [1.005, 8.775, 12.646], [0.956, 15.756, 12.608], [1.816, 5.18, 12.607], [1.766, 12.318, 12.66], [1.767, 19.355, 12.647], [6.93, 21.44, 14.704], [5.659, 40.043, 14.592], [6.596, 26.844, 14.885], [5.279, 24.268, 14.526], [9.664, 21.569, 14.438], [8.489, 39.974, 14.772], [6.907, 32.023, 14.703], [5.346, 29.403, 14.769], [9.386, 26.856, 14.327], [8.064, 24.198, 14.709], [7.234, 37.422, 14.889], [5.758, 34.774, 14.706], [9.707, 32.153, 14.439], [8.176, 29.467, 14.596], [9.982, 37.429, 14.322], [8.542, 34.845, 14.532], [8.314, 22.542, 16.996], [6.989, 41.043, 17.037], [8.229, 27.859, 16.984], [6.848, 25.167, 17.089], [5.523, 22.597, 16.919], [9.776, 41.133, 16.978], [8.298, 33.175, 16.924], [6.831, 30.467, 17.038], [5.42, 27.865, 17.124], [9.62, 25.266, 16.924], [8.398, 38.444, 17.129], [6.971, 35.745, 17.09], [5.507, 33.12, 16.994], [9.581, 30.553, 16.977], [5.589, 38.437, 16.98], [9.736, 35.845, 16.924], [9.675, 23.561, 19.38], [8.291, 20.916, 19.38], [9.675, 28.85, 19.38], [8.291, 26.205, 19.38], [6.907, 23.561, 19.38], [5.523, 20.916, 19.38], [9.675, 34.138, 19.38], [8.291, 31.494, 19.38], [6.907, 28.85, 19.38], [5.523, 26.205, 19.38], [9.675, 39.427, 19.38], [8.291, 36.783, 19.38], [6.907, 34.138, 19.38], [5.523, 31.494, 19.38], [6.907, 39.427, 19.38], [5.523, 36.783, 19.38], [6.907, 21.798, 21.733], [5.523, 40.309, 21.733], [6.907, 27.087, 21.733], [5.523, 24.442, 21.733], [9.675, 21.798, 21.733], [8.291, 40.309, 21.733], [6.907, 32.376, 21.733], [5.523, 29.731, 21.733], [9.675, 27.087, 21.733], [8.291, 24.442, 21.733], [6.907, 37.664, 21.733], [5.523, 35.02, 21.733], [9.675, 32.376, 21.733], [8.291, 29.731, 21.733], [9.675, 37.664, 21.733], [8.291, 35.02, 21.733]]}, "structure_relaxed_by_DFT": {"cell_angstrom": [[5.536, 0.0, 0.0], [0.0, 21.156, 0.0], [0.0, 0.0, 27.233]], "elements": ["Si", "Si", "Si", "Si", "Si", "Si", "Ir", "Ir", "Ir", "Ir", "Ir", "Ir", "Ir", "Ir", "Ir", "Ir", "Ir", "Ir", "Si", "Si", "Si", "Si", "Si", "Si", "Si", "Si", "Si", "Si", "Si", "Si", "Ir", "Ir", "Ir", "Ir", "Ir", "Ir", "Ir", "Ir", "Ir", "Ir", "Ir", "Ir", "Si", "Si", "Si", "Si", "Si", "Si", "Si", "Si", "Si", "Si", "Si", "Si", "Ir", "Ir", "Ir", "Ir", "Ir", "Ir", "Ir", "Ir", "Ir", "Ir", "Ir", "Ir", "Si", "Si", "Si", "Si", "Si", "Si", "Ag", "Ag", "Ag", "Ag", "Ag", "Ag", "Ag", "Ag", "Ag", "Ag", "Ag", "Ag", "Ag", "Ag", "Ag", "Ag", "Ag", "Ag", "Ag", "Ag", "Ag", "Ag", "Ag", "Ag", "Ag", "Ag", "Ag", "Ag", "Ag", "Ag", "Ag", "Ag", "Ag", "Ag", "Ag", "Ag", "Ag", "Ag", "Ag", "Ag", "Ag", "Ag", "Ag", "Ag", "Ag", "Ag", "Ag", "Ag", "Ag", "Ag", "Ag", "Ag", "Ag", "Ag", "Ag", "Ag", "Ag", "Ag", "Ag", "Ag", "Ag", "Ag", "Ag", "Ag"], "positions_angstrom": [[4.542, 5.687, 5.501], [4.542, 12.739, 5.501], [4.542, 19.79, 5.501], [3.764, 2.162, 5.5], [3.764, 9.214, 5.5], [3.764, 16.265, 5.5], [0.044, 0.661, 6.12], [0.044, 7.713, 6.12], [0.044, 14.764, 6.12], [2.728, 4.188, 6.122], [2.728, 11.24, 6.122], [2.728, 18.292, 6.122], [5.46, 3.663, 6.328], [5.46, 10.715, 6.328], [5.46, 17.767, 6.328], [2.848, 0.137, 6.325], [2.848, 7.189, 6.325], [2.848, 14.241, 6.325], [1.053, 5.709, 6.996], [1.053, 12.761, 6.996], [1.053, 19.812, 6.996], [1.719, 2.183, 6.997], [1.719, 9.235, 6.997], [1.719, 16.287, 6.997], [4.516, 0.158, 8.15], [4.516, 7.21, 8.15], [4.516, 14.262, 8.15], [3.79, 3.684, 8.152], [3.79, 10.736, 8.152], [3.79, 17.788, 8.152], [0.01, 2.192, 8.902], [0.01, 9.244, 8.902], [0.01, 16.296, 8.902], [2.758, 5.718, 8.902], [2.758, 12.77, 8.902], [2.758, 19.822, 8.902], [5.526, 5.255, 9.132], [5.518, 12.29, 9.146], [5.522, 19.346, 9.162], [2.785, 1.712, 9.146], [2.781, 8.768, 9.162], [2.777, 15.833, 9.133], [1.054, 0.21, 9.918], [1.047, 7.259, 9.943], [1.046, 14.324, 9.867], [1.721, 3.746, 9.867], [1.713, 10.788, 9.918], [1.719, 17.837, 9.943], [3.804, 5.225, 11.018], [3.774, 12.219, 11.031], [3.774, 19.308, 11.057], [4.526, 1.641, 11.03], [4.525, 8.73, 11.056], [4.495, 15.804, 11.018], [0.048, 3.728, 11.701], [0.052, 10.791, 11.811], [0.009, 17.823, 11.834], [2.711, 0.213, 11.812], [2.754, 7.245, 11.836], [2.717, 14.306, 11.703], [5.522, 6.702, 11.994], [5.477, 13.717, 11.834], [5.494, 20.789, 11.934], [2.824, 3.139, 11.835], [2.806, 10.211, 11.935], [2.776, 17.28, 11.996], [0.994, 1.74, 12.623], [1.006, 8.769, 12.613], [0.953, 15.75, 12.566], [1.81, 5.172, 12.567], [1.77, 12.316, 12.623], [1.757, 19.348, 12.613], [6.969, 21.433, 14.625], [5.677, 40.039, 14.574], [6.584, 26.84, 14.822], [5.252, 24.249, 14.478], [9.701, 21.522, 14.409], [8.512, 39.965, 14.709], [6.86, 32.012, 14.624], [5.315, 29.391, 14.706], [9.376, 26.857, 14.306], [8.049, 24.209, 14.643], [7.242, 37.415, 14.823], [5.775, 34.785, 14.642], [9.665, 32.101, 14.41], [8.15, 29.461, 14.577], [9.987, 37.433, 14.302], [8.572, 34.826, 14.482], [8.325, 22.555, 16.909], [6.993, 41.04, 16.951], [8.218, 27.848, 16.926], [6.842, 25.175, 17.004], [5.538, 22.597, 16.84], [9.776, 41.134, 16.913], [8.285, 33.174, 16.842], [6.826, 30.463, 16.951], [5.404, 27.861, 17.034], [9.612, 25.256, 16.855], [8.414, 38.438, 17.037], [6.977, 35.752, 17.005], [5.498, 33.132, 16.909], [9.58, 30.556, 16.913], [5.6, 38.426, 16.924], [9.744, 35.834, 16.855], [9.677, 23.556, 19.268], [8.293, 20.912, 19.268], [9.677, 28.845, 19.268], [8.293, 26.201, 19.268], [6.909, 23.556, 19.268], [5.525, 20.912, 19.268], [9.677, 34.134, 19.268], [8.293, 31.49, 19.268], [6.909, 28.845, 19.268], [5.525, 26.201, 19.268], [9.677, 39.423, 19.268], [8.293, 36.779, 19.268], [6.909, 34.134, 19.268], [5.525, 31.49, 19.268], [6.909, 39.423, 19.268], [5.525, 36.779, 19.268], [6.909, 21.793, 21.621], [5.525, 40.304, 21.621], [6.909, 27.082, 21.621], [5.525, 24.438, 21.621], [9.677, 21.793, 21.621], [8.293, 40.304, 21.621], [6.909, 32.371, 21.621], [5.525, 29.727, 21.621], [9.677, 27.082, 21.621], [8.293, 24.438, 21.621], [6.909, 37.66, 21.621], [5.525, 35.016, 21.621], [9.677, 32.371, 21.621], [8.293, 29.727, 21.621], [9.677, 37.66, 21.621], [8.293, 35.016, 21.621]]}, "run_times": ["search of a film's placings with PET-MAD (136 atoms): 121 s on 16 vCPUs (AMD EPYC).", "r²SCAN+rVV10 relaxation of a slab, 5 runs (64 to 136 atoms): 86 to 244 s each on 16 vCPUs (AMD EPYC, Intel Xeon)."]}